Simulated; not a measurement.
{"formula": "Y2Ru3Ge5", "space_group": "Ibam", "property": "Bader charges", "method": {"name": "r²SCAN, with Bader's analysis of the density", "program": "our DFT code", "known_error": "In our tests on over 100 crystals, our DFT code's and VASP's mean charges of an element differed by 0.01 e in the median, and by about 0.3 e at most, in perchlorates, where our DFT code's match a calculation with all the electrons."}, "notes": ["Sites are numbered by element in the order of the structure's list, and are given only where an element's atoms differ by 0.05 e or more.", "A Bader charge is not an oxidation state: in a salt it's usually smaller, and in an alloy it also counts how the atoms share the space.", "Our own script averages the atoms' charges, and gives any maximum of the density on a bond between two like atoms of a non-metal or metalloid to those atoms.", "Electrons between the atoms, as in an electride, count as an atom's unless the density has a maximum there."], "caution": "The crystal's structure or ground state is in some doubt; see the notes after the results.", "structure": {"cell": {"a": 9.82, "b": 12.41, "c": 5.753}, "sites": [["Y", "8j", 0.2311, 0.3613, 0], ["Ru", "4a", 0, 0, 0.25], ["Ru", "8j", 0.0923, 0.6469, 0], ["Ge", "4b", 0.5, 0, 0.25], ["Ge", "8g", 0, 0.208, 0.25], ["Ge", "8j", 0.1741, 0.0889, 0]], "relaxed_in": "r²SCAN", "starting_structure": "a calculated one from the Materials Project"}, "values": {"mean_charges_e": {"Y": 1.74, "Ru": -0.77, "Ge": -0.23}, "charges_of_unlike_sites_e": {"Ru1": -0.51, "Ru2": -0.89, "Ge1": -0.11, "Ge2": -0.25, "Ge3": -0.27}, "mean_basin_volumes_Å3": {"Y": 15.1, "Ru": 19.3, "Ge": 17.4}}, "ground_state": {"method": "r²SCAN", "program": "our DFT code", "energy_above_hull_meV_per_atom": 0, "magnetic_order": "none"}, "notes_on_the_results": {"notes": ["The remaining notes are on the crystal's structure and ground state.", "Learned potentials relaxed some other structures of this formula and put them higher, and DFT didn't calculate them, so one may still be lower."]}, "run_times": {"this_property": ["Our DFT code, r²SCAN single point with Bader charges (20 atoms, 288 k-points): 27 s on 16 vCPUs (AMD EPYC)."]}}